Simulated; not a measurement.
{"formula": "Rb4Na2BiSb", "space_group": "P-6m2", "property": "refractive index and optical absorption", "method": {"name": "r²SCAN with spin–orbit coupling, by independent particles, with the shift that would give HSE06's gap without the coupling, and without excitons, local fields or phonons", "program": "dft"}, "notes": ["Optical spectrum by independent particles, in the DFT code with r²SCAN and spin–orbit coupling, on the structure that r²SCAN+rVV10 relaxed, without excitons, local fields or phonons. Each transition is smeared by 0.1 eV, which limits how well an onset is placed.", "The remaining notes are on the crystal's structure and ground state.", "The ground state's two gaps alone don't show whether spin–orbit coupling has inverted the bands.", "Without spin–orbit coupling, the gap in r²SCAN+rVV10 of a compound of Pb, Bi or Po can be far wider than the real one, as it is in PbTe and Bi₂Te₃.", "With spin–orbit coupling a gap in r²SCAN+rVV10 is usually too narrow, unless the bands are inverted, so it needn't be nearer the real one than the gap without."], "caution": "Some of these results are doubtful; see the notes after them.", "structure": {"cell": {"a": 5.735, "c": 11.642}, "sites": [["Rb", "2g", 0, 0, 0.3378], ["Rb", "2h", "1/3", "2/3", 0.1667], ["Na", "1e", "2/3", "1/3", 0], ["Na", "1f", "2/3", "1/3", 0.5], ["Bi", "1a", 0, 0, 0], ["Sb", "1d", "1/3", "2/3", 0.5]], "relaxed_in": "r²SCAN+rVV10", "starting_structure": "a calculated one from the Open Quantum Materials Database"}, "values": {"refractive_index_at_589_nm": null, "onset_of_direct_absorption_at_1_per_μm_eV": null}, "ground_state": {"method": "r²SCAN+rVV10", "program": "dft", "energy_above_hull_meV_per_atom": 1, "magnetic_order": "none"}, "notes_on_the_results": {"notes": ["Since the unshifted direct gap with the coupling is so narrow, none of the figures in these notes is given as a value.", "Every transition is moved up by 0.06 eV, which without the coupling would make the least direct gap 0.58 eV, as in HSE06. The coupling narrows r²SCAN's least direct gap by 0.39 eV, to 0.12 eV, which the shift makes 0.18 eV. It narrows r²SCAN's band gap by 0.39 eV, and the same change turns the 0.58 eV in HSE06 into 0.18 eV.", "Averaged over polarisations, absorption reaches 1 per μm (10⁴ cm⁻¹) at 0.60 eV, which is 0.42 eV above the band gap of 0.18 eV, and 10 per μm at 1.61 eV. At 589 nm (2.10 eV) it is 26 per μm. Direct absorption that is under 1 per μm, but can still matter in a thick piece, begins at the least direct gap of 0.18 eV.", "Some polarisation reaches 1 per μm at 0.53 eV, and at 0.73 eV all of them do, a spread of 0.20 eV. By axis, it is first reached at 0.53 eV across c and 0.73 eV along c.", "Up to 7 eV, the mean ε₂, smoothed by 0.1 eV, has peaks of 6.8 at 2.1 eV and 8.1 at 3.3 eV.", "With the ions held, the mean permittivity is 8.54 in the static limit, for a long-wave index of 2.92 and a birefringence of 0.351. At 589 nm the mean refractive index is 2.76 (2.74 across c and 2.81 along c), with a birefringence of 0.073. That photon's energy lies above the direct gap, so the index there is the real part of a complex one, and can change fast with the wavelength. The mean index doesn't rise from 656 nm to 486, where it is 3.03 and 2.32, so it has no Abbe number.", "Sunlight (AM1.5G) offers 69.0 mA/cm² above the band gap of 0.18 eV, of which a film 500 nm thick on a mirror, with no reflection at its front, absorbs 63.7. With only the radiative loss of a perfect absorber with that gap, the film's efficiency would be 1.0%.", "Without the coupling, by the same functional and shift, absorption would reach 1 per μm at 0.84 eV, which is 0.26 eV above its band gap of 0.58 eV; the spread between polarisations would be 0.26 eV; at 589 nm the absorption would be 29 per μm and the index 3.28; the film's efficiency would be 15.6%.", "The coupling could be strong enough here to have inverted the bands, which this crystal's symmetry wouldn't show. If it has, this isn't an ordinary insulator's spectrum. With the coupling the unshifted direct gap is under 0.15 eV. In this sum one k-point at so narrow a gap stands for its whole cell of the mesh, or is missed, so the absorption near the edge and the permittivity can be out several times over."], "on_the_method": {"known_error": "Our tests don't cover a spectrum that fails its checks."}}, "run_times": {"this_property": ["r²SCAN single point, 2 runs (8 atoms): 6 s (32 k-points) and 10 s (196 k-points) on 4 vCPUs (AMD EPYC).", "r²SCAN single point with band energies, 2 runs (8 atoms, 108 k-points): 7 s (bands at 3 k-points) and 17 s (bands at 60 k-points) on 4 vCPUs (AMD EPYC).", "HSE06 single point with band energies (8 atoms, 75 k-points, bands at 6 k-points): 43 s on 16 vCPUs (AMD EPYC).", "r²SCAN+SOC single point with band energies (8 atoms, 75 k-points, with a search for the band edges over many further k-points): 10 s on 16 vCPUs (AMD EPYC).", "r²SCAN+SOC ground state and band symmetries (8 atoms, 144 k-points): 39 s on 16 vCPUs (AMD EPYC).", "r²SCAN+SOC single point with independent-particle optics (8 atoms, 108 k-points, 6,912-point k-mesh for the optics, 196 bands): 15 min on 16 vCPUs (Intel Xeon).", "r²SCAN single point with independent-particle optics (8 atoms, 108 k-points, 6,912-point k-mesh for the optics, 98 bands): 60 s on 16 vCPUs (AMD EPYC).", "r²SCAN single point with independent-particle optics (8 atoms, 108 k-points, 98 bands, k·p interpolation between the k-points): 31 s on 4 vCPUs (AMD EPYC).", "Together these used 4.6 vCPU-hours."]}}